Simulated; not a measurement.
{"material": "amorphous Mg₀.₈Ga₀.₂O₁.₁ on monolayer WSe₂", "family": "amorphous insulators on monolayer channels", "design": {"channel": "WSe2", "host": "Mg", "guest": "Ga", "share": 0.2, "nitrogen": 0}, "what": "one periodic stack of amorphous Mg₀.₈Ga₀.₂O₁.₁ and monolayer WSe₂, with two interfaces", "formula": "Ga14Mg56W12H8O81Se24", "method": "A stack is periodic, with one perfect trigonal prismatic sheet of 12 formula units between the two faces of a film of the insulator. The film was melted and quenched alone by the learned potential PET-MAD, with every mass set to 25 u, and four hydrogens on each face, which extra anions balance (two H₂O in an oxide). Restraints kept it within 21 Å, the anions apart, and each hydrogen on an anion near its face. That potential, with D3's dispersion, laid the sheet on the film and set the stack's height. Then r²SCAN+rVV10 relaxed its atoms for up to about eight steps at Γ, and r²SCAN at one other k-point lined up the sheet and the film's middle by the potentials at their atoms. The insulator's edges are medians over 6 cells of the glass alone, which PET-MAD quenched and r²SCAN relaxed. They are from PBE0 with 1/ε∞ of exact exchange, in one snapshot of PET-MAD's zero-point and 300 K vibrations. The sheet is cut from the 2H crystal, as r²SCAN+rVV10 relaxes that. Its edges are the free sheet's in HSE06, each moved as spin–orbit coupling moves r²SCAN's. The code is our DFT code, but for the crystal, the spin–orbit shifts and the glass's ε∞, which are VASP's.", "check_against_measurements": {"summary": "This method failed its check, against 20 barriers for holes by photoemission on MoS₂ and WS₂ of one or more layers. A change of insulator was 1.31 eV off (root mean square), where 0.5 was allowed and predicting no change gives 1.28. The values were 1.0 eV off, and the worst, one each of TiO₂ and ZnO, 2.5 eV. Three changes of channel on silica were 0.95 eV off, against 0.57. Six conduction edges by internal photoemission were from 0.4 eV too low to 1.4 eV too high. These figures are from before hydrogen was tethered to the anions in the melt. The channel's gap, which the barrier for electrons subtracts, is unchecked, as are the density, the permittivity and the bonds.", "properties": {}}, "caveats": ["The barriers rest on the dipoles of the film's faces, which the potential and the assumed amount of hydrogen set, and the standard errors leave that out. The potential feels no long-range field, and nothing keeps a film unpolarised. So a stack's barriers are for the film's middle, between faces whose own can differ by 2 eV. An insulator that is grown on a sheet may meet it quite differently, and its screening of the sheet's gap isn't included.", "A stack has a gap if r²SCAN gives it over 0.3 eV at its one k-point. The others are averaged in, and the mean is unsound if they are the majority.", "By our own rule, a cell is partly crystallised if its cations' strongest Bragg peak is over half a perfect crystal's. Glassy ones have 0.15 to 0.4 of it, and some lie between.", "The hybrid's gaps of these glasses can miss those of real films by about 2 eV either way. Silica's is 9.9 eV against a measured 8.9 (Afanas'ev and Stesmans, 2000).", "The quick quench leaves defects in some films, such as molecules of water, or silicon with under four anions."], "this_stack": {"electron_barrier_ev": 2.024, "hole_barrier_ev": 1.55, "r2scan_gap_at_one_k_point_ev": 1.624}, "mean_of_all_stacks": {"electron_barrier_ev": 1.534, "hole_barrier_ev": 2.04, "percent_with_a_gap": 100.0}, "partly_crystallised": false, "strongest_bragg_peak_of_the_cations": 0.263, "closest_pair_across_without_hydrogen": {"atoms": "Se–O", "angstrom": 3.03}, "hydrogens_on_no_anion": 0, "oxygens_with_two_or_more_hydrogens": 0, "quench_ps": 15.0, "structure_from_learned_potential": {"lattice_angstrom": [[11.424, 0.0, 0.0], [-5.712, 9.894, 0.0], [0.0, 0.0, 26.425]], "sites_fractional": [["W", 0.1744, 0.6809, 0.0553], ["Se", 0.8415, 0.3496, 0.9925], ["Se", 0.8406, 0.3487, 0.1186], ["W", 0.3426, 0.0185, 0.0556], ["Se", 0.0084, 0.6828, 0.9936], ["Se", 0.0086, 0.6815, 0.1189], ["W", 0.1749, 0.1844, 0.0568], ["Se", 0.8418, 0.8488, 0.9933], ["Se", 0.84, 0.8487, 0.1193], ["W", 0.3413, 0.5156, 0.0556], ["Se", 0.0085, 0.1826, 0.9931], ["Se", 0.0062, 0.1826, 0.1184], ["W", 0.5106, 0.8493, 0.0547], ["Se", 0.1748, 0.5149, 0.9922], ["Se", 0.1749, 0.5159, 0.1186], ["W", 0.5076, 0.3493, 0.0557], ["Se", 0.1723, 0.0167, 0.9953], ["Se", 0.1754, 0.0163, 0.1194], ["W", 0.6744, 0.6823, 0.0558], ["Se", 0.3404, 0.3484, 0.9929], ["Se", 0.3421, 0.3503, 0.1193], ["W", 0.8406, 0.0153, 0.0558], ["Se", 0.5083, 0.6812, 0.9922], ["Se", 0.5076, 0.6826, 0.1184], ["W", 0.6747, 0.1826, 0.0553], ["Se", 0.3415, 0.8497, 0.9925], ["Se", 0.3439, 0.8507, 0.1159], ["W", 0.8409, 0.5153, 0.0559], ["Se", 0.508, 0.1835, 0.9923], ["Se", 0.5086, 0.1832, 0.1186], ["W", 0.0066, 0.8481, 0.0569], ["Se", 0.6746, 0.5157, 0.9928], ["Se", 0.6743, 0.5155, 0.1188], ["W", 0.0077, 0.3497, 0.0556], ["Se", 0.6762, 0.0166, 0.9921], ["Se", 0.6739, 0.0157, 0.1184], ["Ga", 0.6112, 0.1602, 0.6237], ["O", 0.3194, 0.4879, 0.733], ["O", 0.5727, 0.5637, 0.5098], ["Ga", 0.3041, 0.6688, 0.4994], ["O", 0.84, 0.6912, 0.4803], ["O", 0.9346, 0.0985, 0.6161], ["Mg", 0.8522, 0.8326, 0.306], ["Mg", 0.256, 0.5004, 0.6249], ["O", 0.6328, 0.2488, 0.4852], ["Mg", 0.3374, 0.0485, 0.4258], ["Mg", 0.8152, 0.0732, 0.3316], ["O", 0.0884, 0.9336, 0.8022], ["O", 0.5856, 0.0435, 0.5719], ["Mg", 0.0859, 0.139, 0.3982], ["Mg", 0.3556, 0.7545, 0.2873], ["Ga", 0.9724, 0.0003, 0.7975], ["O", 0.1011, 0.3529, 0.6701], ["Mg", 0.6296, 0.9093, 0.7975], ["O", 0.3007, 0.5225, 0.8376], ["O", 0.0968, 0.601, 0.7223], ["Mg", 0.8793, 0.1767, 0.7866], ["O", 0.9769, 0.3216, 0.3157], ["Mg", 0.4508, 0.8381, 0.6048], ["O", 0.1568, 0.2148, 0.5392], ["O", 0.6149, 0.5351, 0.7835], ["O", 0.8496, 0.979, 0.266], ["Mg", 0.3512, 0.066, 0.6505], ["O", 0.0499, 0.9221, 0.562], ["Mg", 0.7519, 0.0243, 0.5723], ["O", 0.4059, 0.9698, 0.2797], ["Mg", 0.0995, 0.7572, 0.7638], ["O", 0.7671, 0.7188, 0.5814], ["O", 0.1367, 0.5355, 0.3888], ["Mg", 0.09, 0.8408, 0.3478], ["Mg", 0.8877, 0.8607, 0.5184], ["O", 0.1863, 0.7475, 0.3213], ["O", 0.1851, 0.0895, 0.6448], ["O", 0.7025, 0.3741, 0.8564], ["Mg", 0.0779, 0.8193, 0.8602], ["Mg", 0.6208, 0.2227, 0.8078], ["O", 0.4265, 0.0777, 0.8021], ["O", 0.815, 0.4588, 0.5573], ["O", 0.5007, 0.7672, 0.3305], ["O", 0.73, 0.9982, 0.4038], ["O", 0.9966, 0.1484, 0.832], ["Ga", 0.5074, 0.0698, 0.3346], ["O", 0.1782, 0.7176, 0.5137], ["O", 0.4047, 0.4823, 0.3662], ["O", 0.9934, 0.9664, 0.455], ["Mg", 0.4776, 0.3567, 0.6329], ["Mg", 0.6391, 0.3052, 0.4159], ["O", 0.3287, 0.6821, 0.6542], ["O", 0.2074, 0.7741, 0.8269], ["Mg", 0.8302, 0.0913, 0.4687], ["Mg", 0.7639, 0.5581, 0.8297], ["Mg", 0.4922, 0.127, 0.5328], ["O", 0.2957, 0.2842, 0.8039], ["Mg", 0.7559, 0.9082, 0.6762], ["Mg", 0.4131, 0.9627, 0.7421], ["O", 0.094, 0.9208, 0.2815], ["O", 0.1257, 0.2304, 0.2372], ["Mg", 0.6211, 0.6375, 0.6369], ["O", 0.1757, 0.869, 0.4115], ["Mg", 0.6054, 0.4094, 0.7259], ["O", 0.8601, 0.2069, 0.5345], ["Mg", 0.9561, 0.293, 0.6098], ["Mg", 0.3706, 0.9379, 0.8537], ["O", 0.5272, 0.0709, 0.6842], ["O", 0.6919, 0.6471, 0.3059], ["O", 0.4872, 0.8531, 0.8614], ["O", 0.424, 0.274, 0.6995], ["Ga", 0.0973, 0.9721, 0.7002], ["O", 0.0084, 0.2412, 0.4382], ["O", 0.0169, 0.3694, 0.7767], ["Mg", 0.6225, 0.7565, 0.5455], ["O", 0.304, 0.8955, 0.6112], ["Mg", 0.2772, 0.2842, 0.7288], ["Ga", 0.8171, 0.3187, 0.3267], ["Ga", 0.5512, 0.6374, 0.3445], ["Mg", 0.8299, 0.8893, 0.4093], ["Mg", 0.3632, 0.2901, 0.3694], ["Mg", 0.1805, 0.0977, 0.4906], ["Ga", 0.7784, 0.5725, 0.3457], ["Ga", 0.5501, 0.8535, 0.3981], ["O", 0.6405, 0.8567, 0.6143], ["O", 0.2144, 0.9019, 0.7112], ["O", 0.9188, 0.8523, 0.684], ["O", 0.4483, 0.8126, 0.7623], ["O", 0.8903, 0.6945, 0.88], ["Mg", 0.9158, 0.4773, 0.7585], ["Mg", 0.6595, 0.6037, 0.445], ["O", 0.3875, 0.7228, 0.4339], ["O", 0.4235, 0.486, 0.6094], ["O", 0.6297, 0.7232, 0.7021], ["Ga", 0.0849, 0.0913, 0.5901], ["Mg", 0.7641, 0.7146, 0.7481], ["O", 0.9701, 0.4432, 0.4842], ["O", 0.2481, 0.9953, 0.8843], ["Mg", 0.1844, 0.733, 0.6571], ["Mg", 0.0299, 0.565, 0.5513], ["O", 0.0036, 0.6499, 0.6192], ["Ga", 0.9886, 0.3903, 0.4201], ["Mg", 0.1557, 0.3348, 0.8269], ["Mg", 0.0832, 0.3368, 0.5122], ["O", 0.668, 0.4938, 0.6567], ["Mg", 0.326, 0.6943, 0.8201], ["Mg", 0.2992, 0.5243, 0.4133], ["Mg", 0.9999, 0.7907, 0.4416], ["Mg", 0.8208, 0.4758, 0.632], ["O", 0.4294, 0.7044, 0.5477], ["Mg", 0.4245, 0.482, 0.8003], ["O", 0.0891, 0.1092, 0.7359], ["O", 0.261, 0.4867, 0.4855], ["Ga", 0.8013, 0.3266, 0.5132], ["O", 0.9394, 0.9998, 0.3507], ["O", 0.759, 0.925, 0.5114], ["Mg", 0.9374, 0.779, 0.6173], ["Mg", 0.4431, 0.6859, 0.71], ["Mg", 0.0712, 0.5423, 0.3188], ["O", 0.8699, 0.4987, 0.3124], ["O", 0.4884, 0.2096, 0.5994], ["Mg", 0.7371, 0.5701, 0.5367], ["O", 0.6862, 0.1438, 0.313], ["Mg", 0.7109, 0.1735, 0.7161], ["O", 0.8138, 0.3248, 0.3967], ["Mg", 0.261, 0.7633, 0.3953], ["O", 0.3161, 0.036, 0.5019], ["O", 0.2292, 0.5453, 0.2771], ["Ga", 0.2257, 0.8811, 0.2657], ["O", 0.234, 0.754, 0.2243], ["O", 0.7922, 0.8775, 0.7897], ["O", 0.1898, 0.2256, 0.3341], ["O", 0.7884, 0.2824, 0.6431], ["O", 0.6612, 0.4779, 0.396], ["O", 0.4497, 0.9463, 0.388], ["O", 0.1031, 0.4483, 0.5756], ["O", 0.9054, 0.7468, 0.3692], ["O", 0.7244, 0.3387, 0.7479], ["Mg", 0.2122, 0.8846, 0.5488], ["O", 0.8217, 0.086, 0.7143], ["O", 0.6879, 0.1018, 0.7937], ["Mg", 0.997, 0.1614, 0.6863], ["O", 0.4764, 0.1913, 0.3712], ["O", 0.6414, 0.7356, 0.404], ["O", 0.9003, 0.6394, 0.7749], ["Mg", 0.1569, 0.3493, 0.2951], ["O", 0.2633, 0.1783, 0.427], ["Mg", 0.2723, 0.1063, 0.8167], ["Mg", 0.3954, 0.4952, 0.5358], ["Ga", 0.1461, 0.4684, 0.7264], ["Mg", 0.0701, 0.0834, 0.2863], ["H", 0.2724, 0.7893, 0.1913], ["H", 0.0765, 0.2235, 0.2069], ["H", 0.2095, 0.546, 0.2415], ["H", 0.8156, 0.9752, 0.2324], ["H", 0.7286, 0.3655, 0.89], ["H", 0.5071, 0.832, 0.8943], ["H", 0.2536, 0.0326, 0.9175], ["H", 0.8614, 0.6925, 0.9142]]}, "structure_after_r2scan": {"lattice_angstrom": [[11.424, 0.0, 0.0], [-5.712, 9.894, 0.0], [0.0, 0.0, 26.425]], "sites_fractional": [["W", 0.2172, 0.7858, 0.054], ["Se", 0.8822, 0.4533, 0.9903], ["Se", 0.8841, 0.4528, 0.117], ["W", 0.3838, 0.1203, 0.0544], ["Se", 0.0509, 0.7868, 0.9916], ["Se", 0.0511, 0.786, 0.1178], ["W", 0.2169, 0.2876, 0.0542], ["Se", 0.8842, 0.9526, 0.9909], ["Se", 0.8839, 0.9538, 0.1178], ["W", 0.3838, 0.6187, 0.0534], ["Se", 0.0501, 0.2855, 0.9901], ["Se", 0.0499, 0.2874, 0.117], ["W", 0.5515, 0.9536, 0.0543], ["Se", 0.2172, 0.6197, 0.9899], ["Se", 0.2156, 0.6161, 0.1156], ["W", 0.5492, 0.4525, 0.0544], ["Se", 0.2164, 0.1205, 0.9919], ["Se", 0.2171, 0.1208, 0.1178], ["W", 0.7177, 0.7872, 0.0546], ["Se", 0.3836, 0.4524, 0.9903], ["Se", 0.3831, 0.4534, 0.1176], ["W", 0.884, 0.1198, 0.0539], ["Se", 0.5516, 0.7869, 0.9911], ["Se", 0.5494, 0.7857, 0.1173], ["W", 0.7168, 0.2864, 0.054], ["Se", 0.385, 0.9533, 0.9913], ["Se", 0.3842, 0.9535, 0.117], ["W", 0.8838, 0.6197, 0.0543], ["Se", 0.5496, 0.2864, 0.9909], ["Se", 0.5505, 0.2865, 0.1176], ["W", 0.0502, 0.953, 0.0548], ["Se", 0.7158, 0.6196, 0.9919], ["Se", 0.717, 0.6195, 0.1176], ["W", 0.049, 0.4518, 0.0528], ["Se", 0.7173, 0.1199, 0.9906], ["Se", 0.7179, 0.1204, 0.1173], ["Ga", 0.6059, 0.1371, 0.6235], ["O", 0.3133, 0.468, 0.7355], ["O", 0.5659, 0.5459, 0.5065], ["Ga", 0.2949, 0.6432, 0.4991], ["O", 0.8317, 0.6764, 0.4788], ["O", 0.9309, 0.0765, 0.6167], ["Mg", 0.7948, 0.7952, 0.3317], ["Mg", 0.2504, 0.4788, 0.6236], ["O", 0.6416, 0.1974, 0.4816], ["Mg", 0.3197, 0.0157, 0.4234], ["Mg", 0.8041, 0.0555, 0.3382], ["O", 0.081, 0.9123, 0.8022], ["O", 0.5826, 0.019, 0.5723], ["Mg", 0.0729, 0.1124, 0.403], ["Mg", 0.3427, 0.7206, 0.284], ["Ga", 0.9662, 0.9809, 0.7973], ["O", 0.0969, 0.333, 0.6703], ["Mg", 0.6228, 0.8897, 0.7984], ["O", 0.2969, 0.5015, 0.8412], ["O", 0.0939, 0.5824, 0.7229], ["Mg", 0.8731, 0.1573, 0.7878], ["O", 0.9619, 0.2915, 0.314], ["Mg", 0.4462, 0.8148, 0.6041], ["O", 0.1572, 0.1969, 0.5408], ["O", 0.6099, 0.5168, 0.7839], ["O", 0.8161, 0.9339, 0.2794], ["Mg", 0.346, 0.0431, 0.6502], ["O", 0.0485, 0.9028, 0.5648], ["Mg", 0.7511, 0.0028, 0.5718], ["O", 0.406, 0.9442, 0.2777], ["Mg", 0.0949, 0.7372, 0.764], ["O", 0.7649, 0.7031, 0.5799], ["O", 0.1242, 0.508, 0.3869], ["Mg", 0.0703, 0.7974, 0.3414], ["Mg", 0.8874, 0.8431, 0.521], ["O", 0.1757, 0.7139, 0.3161], ["O", 0.1834, 0.0721, 0.6467], ["O", 0.6908, 0.352, 0.8571], ["Mg", 0.067, 0.7963, 0.8599], ["Mg", 0.6124, 0.2016, 0.808], ["O", 0.4178, 0.056, 0.8027], ["O", 0.801, 0.4395, 0.5571], ["O", 0.479, 0.7302, 0.3303], ["O", 0.6978, 0.9806, 0.4065], ["O", 0.9911, 0.1283, 0.833], ["Ga", 0.4953, 0.0428, 0.3338], ["O", 0.1734, 0.6962, 0.5139], ["O", 0.3906, 0.4501, 0.37], ["O", 0.9957, 0.9491, 0.4598], ["Mg", 0.4743, 0.3361, 0.6324], ["Mg", 0.6285, 0.2747, 0.4156], ["O", 0.3237, 0.6593, 0.6543], ["O", 0.1987, 0.7516, 0.8284], ["Mg", 0.7745, 0.0915, 0.4689], ["Mg", 0.7573, 0.5362, 0.8295], ["Mg", 0.4892, 0.0975, 0.5315], ["O", 0.2906, 0.2638, 0.8044], ["Mg", 0.7522, 0.8894, 0.6757], ["Mg", 0.4075, 0.9416, 0.7425], ["O", 0.1033, 0.9055, 0.2805], ["O", 0.0807, 0.1742, 0.2375], ["Mg", 0.6154, 0.6207, 0.6359], ["O", 0.1584, 0.8389, 0.406], ["Mg", 0.6023, 0.3924, 0.7259], ["O", 0.855, 0.1907, 0.5383], ["Mg", 0.9498, 0.2719, 0.6107], ["Mg", 0.3603, 0.9167, 0.8544], ["O", 0.522, 0.0497, 0.6844], ["O", 0.6659, 0.6058, 0.3065], ["O", 0.4782, 0.8349, 0.8631], ["O", 0.422, 0.2566, 0.6996], ["Ga", 0.093, 0.9527, 0.7012], ["O", 0.9809, 0.2118, 0.44], ["O", 0.0134, 0.3497, 0.7771], ["Mg", 0.6154, 0.7351, 0.5423], ["O", 0.2999, 0.8736, 0.611], ["Mg", 0.2745, 0.2656, 0.729], ["Ga", 0.8043, 0.2928, 0.3245], ["Ga", 0.5294, 0.6014, 0.3447], ["Mg", 0.8102, 0.8975, 0.43], ["Mg", 0.3477, 0.258, 0.3689], ["Mg", 0.1793, 0.0773, 0.4925], ["Ga", 0.7614, 0.537, 0.3435], ["Ga", 0.5299, 0.8265, 0.3956], ["O", 0.6379, 0.8338, 0.6123], ["O", 0.2101, 0.8824, 0.7116], ["O", 0.9145, 0.8328, 0.685], ["O", 0.4405, 0.7905, 0.7637], ["O", 0.8815, 0.6714, 0.881], ["Mg", 0.9127, 0.4583, 0.759], ["Mg", 0.6566, 0.5864, 0.4416], ["O", 0.3753, 0.6933, 0.4326], ["O", 0.4189, 0.4647, 0.6081], ["O", 0.6244, 0.7055, 0.7018], ["Ga", 0.0842, 0.0728, 0.5916], ["Mg", 0.7569, 0.6967, 0.7487], ["O", 0.9613, 0.4265, 0.484], ["O", 0.2356, 0.9721, 0.8862], ["Mg", 0.1796, 0.7115, 0.6571], ["Mg", 0.0255, 0.5464, 0.5513], ["O", 0.9973, 0.6274, 0.6195], ["Ga", 0.9768, 0.3683, 0.4205], ["Mg", 0.1504, 0.3152, 0.826], ["Mg", 0.0705, 0.3071, 0.5129], ["O", 0.6638, 0.4772, 0.6567], ["Mg", 0.3189, 0.6721, 0.8219], ["Mg", 0.2828, 0.494, 0.4136], ["Mg", 0.9846, 0.7762, 0.4362], ["Mg", 0.8132, 0.4553, 0.6318], ["O", 0.4229, 0.6819, 0.5465], ["Mg", 0.4197, 0.4616, 0.802], ["O", 0.0841, 0.0896, 0.737], ["O", 0.2477, 0.4594, 0.4856], ["Ga", 0.7988, 0.3114, 0.5159], ["O", 0.9171, 0.9752, 0.3627], ["O", 0.752, 0.9077, 0.5053], ["Mg", 0.9319, 0.7576, 0.6185], ["Mg", 0.4369, 0.6645, 0.7112], ["Mg", 0.0585, 0.5095, 0.316], ["O", 0.8553, 0.4691, 0.308], ["O", 0.4853, 0.1878, 0.5979], ["Mg", 0.7304, 0.555, 0.5349], ["O", 0.6742, 0.118, 0.3133], ["Mg", 0.7066, 0.1555, 0.716], ["O", 0.8053, 0.3042, 0.3944], ["Mg", 0.244, 0.7315, 0.3932], ["O", 0.3129, 0.0116, 0.5005], ["O", 0.2143, 0.5087, 0.2727], ["Ga", 0.2272, 0.8606, 0.2644], ["O", 0.2428, 0.7429, 0.2187], ["O", 0.7854, 0.8583, 0.7909], ["O", 0.1707, 0.1928, 0.3347], ["O", 0.7818, 0.2624, 0.6434], ["O", 0.6513, 0.4487, 0.3969], ["O", 0.4264, 0.9135, 0.3852], ["O", 0.095, 0.4267, 0.5755], ["O", 0.8915, 0.7082, 0.366], ["O", 0.7204, 0.3205, 0.7489], ["Mg", 0.2074, 0.8625, 0.5484], ["O", 0.8172, 0.0669, 0.7148], ["O", 0.6816, 0.0821, 0.7946], ["Mg", 0.9929, 0.142, 0.6871], ["O", 0.465, 0.1641, 0.3707], ["O", 0.6485, 0.7251, 0.3973], ["O", 0.8967, 0.6192, 0.7763], ["Mg", 0.1345, 0.3085, 0.2925], ["O", 0.2546, 0.1539, 0.4278], ["Mg", 0.2634, 0.0846, 0.8162], ["Mg", 0.3878, 0.4701, 0.5343], ["Ga", 0.1415, 0.4491, 0.7261], ["Mg", 0.0418, 0.0377, 0.2919], ["H", 0.302, 0.7953, 0.1914], ["H", 0.0064, 0.1589, 0.2163], ["H", 0.1969, 0.51, 0.2371], ["H", 0.7721, 0.9148, 0.247], ["H", 0.7138, 0.3433, 0.8913], ["H", 0.5006, 0.8146, 0.8958], ["H", 0.2437, 0.0221, 0.9165], ["H", 0.8441, 0.6804, 0.9122]]}, "definitions": "The barrier for holes is the channel's valence edge less the insulator's, and that for electrons is the insulator's conduction edge less the channel's. By our own rule, the glass's valence edge passes over one filled level for every 20 anions, which in oxides usually puts it 0.2 to 0.7 eV under the highest, and with nitrogen can put it further. Its conduction edge passes over up to as many empty levels that are spread over fewer than ten atoms.", "run_times": ["r²SCAN and HSE06 on the channel in our DFT code, 2 runs (3 to 12 atoms): 24 to 45 s each on 16 vCPUs (AMD EPYC, Intel Xeon).", "melt, quench and vibrations of the glass with PET-MAD, 6 runs (126 atoms): 2,726 to 3,379 s each on 4 vCPUs (AMD EPYC).", "r²SCAN relaxation of the glass in our DFT code, 6 runs (126 atoms): 96 to 227 s each on 16 vCPUs (AMD EPYC).", "levels of the glass in our DFT code, once with HSE06 and twice with dielectric-dependent PBE0, 6 runs (126 atoms): 321 to 551 s each on 16 vCPUs (AMD EPYC).", "melt and quench of the film with PET-MAD, 16 runs (159 atoms): 1,903 to 3,832 s each on 4 vCPUs (AMD EPYC).", "relaxation of the sheet on the film with PET-MAD and D3, 16 runs (195 atoms): 452 to 760 s each on 4 vCPUs (AMD EPYC).", "r²SCAN+rVV10 relaxation of the stack in our DFT code, 16 runs (195 atoms): 82 to 324 s each on 16 vCPUs (AMD EPYC, Intel Xeon)."]}